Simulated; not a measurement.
{"formula": "CuPtO4", "space_group": "P2_1/c", "property": "relaxed structure and formation energy", "method": {"name": "r²SCAN+U (U = 3 eV on Cu)", "program": "our DFT code", "known_error": "On oxides, oxysalts and halides of mono- and divalent Cu in our tests, each left out of the fit of its elements' energies, it missed measured formation enthalpies by 0.02 eV per atom on average. Its competing phases and elements may have used any of our builds. Put on one zero, their energies agreed within 0.13 meV per atom in nine of ten, but about one magnetic run in fifty ended in another state."}, "notes": ["A learned potential took the relaxation's first steps, and DFT finished it. No distortion of lower symmetry was looked for, except any that an order of spins or orbitals brings, so the crystal may be unstable against one.", "The values with spin–orbit coupling rest on a further run, with no atom moved and the spins started along c. All the others leave it out. In our tests on six compounds, our DFT code and VASP differed by 0.01 eV per atom on average in the coupling's effect on the formation energy.", "The hull is built from a list of measured and predicted phases of these elements, in the same method. Most of those were relaxed by a learned potential and then loosely by DFT, which in a few left the potential's cell as it was.", "The energies of the metals with a U, and of O₂, F₂ and Cl₂, each have a shift that is fitted to measured formation enthalpies.", "The states at the Fermi level are averaged over about 0.1 eV.", "A label such as O1 counts that element's sites, in the structure's order.", "The formation energy is relative to Cu's fitted energy, fcc Pt and O₂'s fitted energy.", "Our list of phases has no other structure of this formula, so none was compared.", "The magnetic orders were compared without spin–orbit coupling, which is strong on Pt, and can change which is lowest.", "r²SCAN+U can choose the wrong magnetic order, or give one to a crystal that really has none."], "caution": "Some of these results are doubtful; see the notes after them.", "structure": {"cell": {"a": 5.552, "b": 4.368, "c": 5.539, "beta": 113.09}, "sites": [["Cu", "2a", 0, 0, 0], ["Pt", "2d", 0.5, 0, 0.5], ["O", "4e", 0.1745, 0.224, 0.3343], ["O", "4e", 0.3265, 0.7429, 0.6748]], "relaxed_in": "r²SCAN+U (U = 3 eV on Cu)", "before_relaxation": {"source": "a calculated one from the Alexandria database", "space_group": "P2_1/c", "cell": {"a": 5.506, "b": 4.398, "c": 5.587, "beta": 110.15}, "sites": [["Cu", "2a", 0, 0, 0], ["Pt", "2d", 0.5, 0, 0.5], ["O", "4e", 0.1707, 0.2262, 0.3493], ["O", "4e", 0.3261, 0.738, 0.6814]]}}, "values": {"formation_energy_eV_per_atom": -0.522, "energy_above_hull_meV_per_atom": 112, "band_gap_eV": 0.0, "states_at_fermi_level_per_eV_per_atom": 0.19, "unenhanced_sommerfeld_coefficient_mJ_per_K2_per_mol_of_atoms": 0.46, "density_g_per_cm3": 8.67, "volume_Å3_per_atom": 10.3, "magnetic_order": "ferromagnetic", "kind_of_order_is_decided_in_this_method": true, "net_moment_μB_per_formula_unit": 2.95, "formation_energy_with_spin_orbit_eV_per_atom": -0.539, "band_gap_with_spin_orbit_eV": 0.0, "states_at_fermi_level_with_spin_orbit_per_eV_per_atom": 0.2, "dimensions_of_bonding": 3, "is_polar": false, "nearest_neighbours_Å": {"Pt–O": 1.94, "Cu–O": 1.98}, "neighbours": {"Cu": "6 O (4 at 1.98 and 2 at 1.99 Å) [CuO₆ octahedron, angles 78 to 102°]", "Pt": "6 O (2 at 1.94, 2 at 1.96 and 2 at 1.98 Å) [PtO₆ octahedron, angles 79 to 101°]", "O1": "1 Pt at 1.94 Å and 2 Cu at 1.98 Å", "O2": "2 Pt at 1.96 and 1.98 Å and 1 Cu at 1.99 Å"}, "shortest_distances_of_other_pairs_Å": {"Cu–Pt": 3.06, "Cu–Cu": 3.53, "Pt–Pt": 3.53}, "lowest_mixture_of_other_formulas": [{"formula": "CuPtO3", "space_group": "Cmmm", "share_of_atoms": 0.833, "formation_energy_eV_per_atom": -0.761, "structure_is_from": "Alexandria"}, {"formula": "O2", "share_of_atoms": 0.167}], "energy_above_that_mixture_meV_per_atom": 112}, "notes_on_the_results": {"notes": ["Through its 6 O, Cu shares edges with 2 Pt, and corners with 4 Cu (Cu–O–Cu 126°) and 4 Pt. Through its 6 O, Pt shares edges with 2 Cu, and corners with 4 Cu and 4 Pt (Pt–O–Pt 127°).", "Occupations of the d shells' natural orbitals, out of 1 for each spin, with U = 3 eV on Cu: Cu, majority 0.99 × 5 and minority 0.99 × 2, 0.98, 0.61, 0.55.", "The electrons with a U may settle in several states, and this is the lowest that a search found in this cell.", "It has no gap, as the valence and conduction bands overlap, by at least 0.65 eV.", "With spin–orbit coupling it has no gap, as the valence and conduction bands, of both spins together, overlap by at least 0.18 eV. Without it there is none, as they overlap by at least 0.35 eV. The two overlaps come from different k-points, so a change in them needn't all be the coupling's.", "The crystal comes out as a metal with its U, which suits insulators: a U favours moments, and an order of charges or orbitals that would open a gap can be missed."]}, "run_times": {"relaxation_and_ground_state": ["The learned potential PET-MAD, first guess at the structure, which DFT may not use (12 atoms): 9 s on 4 vCPUs (AMD EPYC).", "Our DFT code, r²SCAN+U single point, 13 runs (12 atoms): from 13 s (48 k-points, spin-polarised, light settings) to 23 s (72 k-points, spin-polarised) on 4 vCPUs (Intel Xeon), summing to 3.8 min.", "Our DFT code, r²SCAN+U single point, 30 runs (spin-polarised): from 8 s (12 atoms, 240 k-points, light settings) to 1.8 min (24 atoms, 360 k-points) on 16 vCPUs (Intel Xeon), summing to 14 min.", "Our DFT code, r²SCAN+U search for the lowest filling of the orbitals, 2 runs (12 atoms, 24 k-points, spin-polarised, light settings): 16 to 66 s each on 4 vCPUs (Intel Xeon).", "Our DFT code, r²SCAN+U relaxation, 9 runs (spin-polarised): from 30 s (12 atoms, 288 k-points, 6 steps) to 98 s (24 atoms, 168 k-points, 6 steps) on 16 vCPUs (Intel Xeon), summing to 9.6 min.", "Our DFT code, r²SCAN+U single point, 2 runs (12 atoms, spin-polarised, light settings): 21 s (240 k-points) and 2.2 min (216 k-points) on 16 vCPUs (Intel Xeon).", "Our DFT code, r²SCAN+U single point with band energies, 4 runs (12 atoms, 720 k-points, spin-polarised): from 27 s (bands at 20 k-points) to 62 s (bands at 519 k-points) on 16 vCPUs (Intel Xeon), summing to 2.9 min.", "Our DFT code, r²SCAN+U single point with density of states (12 atoms, 160 k-points, 1,280-point k-mesh for the density of states, spin-polarised): 12 s on 16 vCPUs (Intel Xeon).", "Our DFT code, r²SCAN+U+SOC single point with density of states (12 atoms, 160 k-points, 1,280-point k-mesh for the density of states): 1.9 min on 16 vCPUs (Intel Xeon).", "Our DFT code, r²SCAN+U+SOC single point with band energies (12 atoms, 160 k-points, bands at 20 k-points): 29 s on 16 vCPUs (Intel Xeon).", "Together these used 8.9 vCPU-hours."]}}